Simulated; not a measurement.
{"formula": "BaTb2Mn2O7", "space_group": "C2/m", "property": "magnetic moments under pressure", "method": {"name": "r²SCAN+U (U = 1.7 eV on Mn), from cells of slightly less and more volume with the shape and atoms relaxed, at 0 K", "program": "our DFT code", "known_error": "In our tests of r²SCAN on three strongly magnetic metals, the net moment's fall with pressure was within 12% of the measured one in two of them, but three times too small in YFe₂, and in 29 crystals whose d ln m/d ln V was 1 or more, another meta-GGA found no magnetic order in half, and typically differed by a factor of two in the rest; none of those tests used our PAW files with 4f in the core."}, "notes": ["The remaining notes are on the crystal's structure and ground state.", "Tb is calculated as trivalent, with its 4f electrons held in the core, so their moment and levels are left out. Its PAW file is pslibrary's, regenerated with an added f projector that was set by agreement with VASP.", "r²SCAN+U can choose the wrong magnetic order, or give one to a crystal that really has none."], "caution": "The crystal's structure or ground state is in some doubt; see the notes after the results.", "structure": {"cell": {"a": 5.582, "b": 19.807, "c": 5.508, "beta": 89.98}, "sites": [["Ba", "4i", 0.2418, 0, 0.2536], ["Tb", "8j", 0.2243, 0.1831, 0.2685], ["Mn", "8j", 0.2456, 0.3964, 0.2457], ["O", "4g", 0, 0.1073, 0], ["O", "4g", 0, 0.3744, 0], ["O", "4h", 0, 0.1005, 0.5], ["O", "4h", 0, 0.3825, 0.5], ["O", "4i", 0.2785, 0, 0.7619], ["O", "8j", 0.1784, 0.21, 0.7225]], "relaxed_in": "r²SCAN+U (U = 1.7 eV on Mn)", "starting_structure": "a calculated one from the Materials Project"}, "values": {"log_moment_slope_with_log_volume": 0.32, "hydrostatic_bulk_modulus_GPa": 149}, "ground_state": {"method": "r²SCAN+U", "program": "our DFT code", "energy_above_hull_meV_per_atom": 14, "magnetic_order_without_4f_moments": "ferromagnetic", "kind_of_order_is_decided_in_this_method": false}, "notes_on_the_results": {"notes": ["With 2% less and more volume (steps of 0.02 in ln V), and the shape and atoms relaxed, in the same magnetic order, the pressure changes by +3.12 and −2.82 GPa, which is a bulk modulus of 149 GPa. Each 1% of volume changes a by 0.29%, b by 0.29% and c by 0.42%, and the angles too.", "The integral of the spin density's size, which is 0.72 μB per atom, changes by −0.61% when squeezed and by +0.66% when stretched, so d ln m/d ln V is 0.32. The net moment doesn't change.", "The remaining notes are on the crystal's structure and ground state.", "The magnetic order is undecided, since the lowest states are too close to rank with confidence.", "The crystal comes out as a metal with its U, which suits insulators: a U favours moments, and an order of charges or orbitals that would open a gap can be missed."]}, "run_times": {"this_property": ["Our DFT code, r²SCAN+U relaxation in a fixed cell, 7 runs (24 atoms, 320 k-points, spin-polarised): from 54 s (2 steps) to 2.6 min (5 steps) on 16 vCPUs (AMD EPYC), summing to 14 min."]}}